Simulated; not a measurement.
{"formula": "Ag3CrS4", "space_group": "Pmn2_1", "property": "plasma frequency and Fermi velocity", "method": {"name": "r²SCAN", "program": "The DFT code and BoltzTraP2 26.3.1", "known_error": "In our tests on 28 metals, its plasma frequencies missed the measured ones by 13% in the median and were mostly too high, most of all in the magnets Fe and FeSn, at 1.7 and 2.6 times the measured."}, "notes": ["BoltzTraP2 interpolated the bands from 275 irreducible k-points. The sums over the Fermi surface are at 300 K, without spin–orbit coupling. The plasma frequency is Drude's, unscreened. All electrons are taken to have one mean free path λ, which isn't calculated. Correlations that make electrons heavier are left out.", "These are the figures of the magnetic order that is given, and can change much with that order.", "The remaining notes are on the crystal's structure and ground state.", "Without a U, r²SCAN can turn an insulating sulfide or selenide with moments into a metal, as r²SCAN did GaV₄S₈ in our tests, though most such metals had no gap in HSE06 either.", "r²SCAN can give a metal moments that are too large, or that the real one lacks, and can choose the wrong order."], "values": {"plasma_frequency_eV": 1.06, "rms_fermi_velocity_1e5_m_per_s": 1.4, "resistivity_times_mean_free_path_1e-16_ohm_m2": 66.6, "lowest_plasma_frequency_eV": 0.9, "highest_plasma_frequency_eV": 1.26, "resistivity_times_mean_free_path_along_best_axis_1e-16_ohm_m2": 48.7, "resistivity_times_mean_free_path_along_worst_axis_1e-16_ohm_m2": 81.8, "spin_polarisation_of_current_percent": 100}, "structure": {"cell": {"a": 7.636, "b": 6.824, "c": 6.668}, "sites": [["Ag", "2a", 0, 0.1458, 0], ["Ag", "4b", 0.249, 0.3223, 0.4944], ["Cr", "2a", 0, 0.8201, 0.515], ["S", "2a", 0, 0.1162, 0.6254], ["S", "2a", 0, 0.8227, 0.194], ["S", "4b", 0.2322, 0.6706, 0.6209]], "relaxed_in": "r²SCAN", "starting_structure": "a calculated one from the Open Quantum Materials Database"}, "ground_state": {"method": "r²SCAN", "program": "dft", "energy_above_hull_meV_per_atom": 119, "magnetic_order": "ferromagnetic"}, "notes_on_the_results": {"notes": ["The plasma frequency is 1.26 eV along c, 0.97 along a and 0.90 along b, with a root mean square of 1.06.", "The resistivity times λ is 48.7 × 10⁻¹⁶ Ω m² along c, 81.3 along a and 81.8 along b, with a harmonic mean of 66.6.", "The mean plasma frequency is 1.06 eV for the majority spin and 0.01 eV for the minority spin, which add in squares. In these sums the two spins have 0.47 and 0.00 states per eV and atom. With one relaxation time, the current's spin polarisation is 100%, in favour of the majority spin."]}, "run_times": {"this_property": ["r²SCAN single point with band energies, 5 runs (16 atoms, 256 k-points, spin-polarised): from 50 s (bands at 45 k-points) to 2.3 min (bands at 320 k-points) on 16 vCPUs (AMD EPYC), summing to 7.7 min.", "BoltzTraP2, band interpolation and Boltzmann transport, 3 runs (16 atoms, 8 bands): from 3 s (45 irreducible k-points) to 3 s (275 irreducible k-points) on 4 vCPUs (AMD EPYC), summing to 9 s.", "Together these used 2.1 vCPU-hours."]}}